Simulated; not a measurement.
{"material": "A free film of hexagonal (P-3m1) La2O3 with (01-11) faces, 6 layers of cations thick, in a 2×1 cell, at its crystal's own lattice, with 3 × (O replaced by NH) on each face of the cell", "series": ["A free film of hexagonal (P-3m1) La2O3 with (01-11) faces, 6 layers of cations thick, in a 2×1 cell, at its crystal's own lattice, with both faces ended alike. What changes is the ending."], "method": "Plane-wave PAW DFT in VASP 6.6.1, with static nuclei and a 600 eV cutoff, on a neutral periodic film of La24O30N6H6 with 14 Å of vacuum and a dipole correction. It was cut from the crystal's r²SCAN+rVV10 structure (indexed on a cell of 3.927, 3.927 and 6.079 Å at 90.0°, 90.0° and 120.0°), with a face of 7.855 × 7.237 Å at 74.3°. Energies are on a 1×2 k-mesh that is shifted off Γ. Levels are on a 2×2 one with Γ, which can miss a band's edge, and so are HSE06's energies, as differences from r²SCAN+rVV10's. One-shot HSE06 is HSE06's energy and levels on r²SCAN+rVV10's orbitals, without self-consistency. There is no vibrational energy, substrate or electrode. The learned potential PET-MAD, with an electrostatic term of ours, relaxed 612 arrangements of a face on 1 cut of the crystal, with the inside held, and then 48 whole films. With its steps, r²SCAN+rVV10 relaxed 3 structures, and this is the lowest that keeps the phase. The others ended +0.20 and +0.39 eV from it. No larger cell was searched, and no other phase unless the film fell into it. Its cations were cut only as they can be in the face's smallest cell. Every atom was free, with no symmetry. The other functionals' values are single points on that structure and on its crystal's. By our own marks, a film keeps its phase if at most a twentieth of its middle layers' bonds break, as few are new, and as vectors they lie within 0.35 Å of the crystal's on average. A bond that moves by over 1.2 Å counts as broken.", "known_errors": ["We have no measured energy for this sort of ending.", "The crystals' ionisation energies in HSE06, one-shot or self-consistent, against 9 from photoemission on oxides and GaN: 7% off on average (our mark is 10%), and 3 are too large in size; the changes between them are 71% off (mark 50%), and 24 of 27 go the right way. This missed our marks.", "A search with twice the effort, from another seed, found a lower form, by over 0.02 J/m², in 3 of 34 films with an ending or moved ions that keep their phase. The largest gain was 0.09 J/m², or 8% of their mean surface energy.", "The records give the forms so found, but a film with no such start may have missed as much.", "With hydrogen on the faces, the levels depend on which of several nearly tied arrangements is lowest. In 33 of our first 94 watered films with several forms, those within 0.1 eV of each other differed by over 0.5 eV in the vacuum's step, and by up to 1.9 eV, or 30% of an ionisation energy.", "In PBEsol, Quantum ESPRESSO's energies for each area differ from VASP's by 1.1% on average, in 82 of our bare films.", "On average over the 28 of our bare La2O3 films that had both, one-shot HSE06 differs from self-consistent HSE06 by 0.1% in the energy for each area, +0.13 eV (+2.4%) in the ionisation energy and +0.15 eV (+3.5%) in the gap."], "thickness_at_the_crystal's_density_nm": 1.78, "r²SCAN+rVV10_phase": "Of the 96 bonds that its middle has as cut, it has broken 0, and it has made 0 new. As vectors they lie 0.05 Å from the crystal's. The coordination there is 5.9. So it keeps its phase.", "energies": {"about": "The film's energy over that of its crystal and the gases, for the area of its two faces, so it's their mean. The cell takes up 6 NH3 and gives off 6 H2O, as free molecules at 0 K.", "surface_energy_J_per_m2": {"r²SCAN+rVV10": 2.295, "r²SCAN": 2.144, "PBEsol": 2.007, "LDA": 2.138, "one-shot HSE06": 1.981, "spread_as_percent_of_the_main_value": 14}, "the_compound's_usual_phase": "hexagonal (P-3m1)", "the_film's_energy_over_that_phase's_crystal_and_the_gases_meV_per_cation": {"r²SCAN+rVV10": 653.1, "r²SCAN": 610.2, "PBEsol": 571.3, "LDA": 608.3, "one-shot HSE06": 563.7}, "coverage": "5.48 × (O replaced by NH) per nm²", "energy_of_the_change_from_the_bare_film_eV": {"for": "each (O replaced by NH)", "r²SCAN+rVV10": 1.551, "r²SCAN": 1.585, "PBEsol": 1.465, "LDA": 1.459, "one-shot HSE06": 1.488, "methods_agree_on_the_sign": "yes"}}, "r²SCAN+rVV10_stress": {"about": "The film's stress beyond its crystal's, as the mean of its two faces. It's positive where a face would shrink, and x is along the cell's first axis.", "surface_stress_N_per_m": {"xx": -0.05, "yy": -0.7, "xy": 0.0}}, "levels_eV": {"the_top's_vacuum_over_the_bottom's": {"r²SCAN+rVV10": 0.0, "r²SCAN": 0.0, "PBEsol": 0.0, "LDA": 0.0}, "about_the_edges": "Against the vacuum beside each face. The film's own edges are its last filled and first empty levels, wherever in the film they lie. The crystal's edges are those of the bulk, placed by the mean potential at the middle layers' cations, so they leave out surface states and confinement.", "the_film's_own_edges": {"r²SCAN+rVV10": {"top": {"ionisation_energy": 4.01, "electron_affinity": 1.26}, "bottom": {"ionisation_energy": 4.01, "electron_affinity": 1.26}, "gap": 2.75}, "one-shot HSE06": {"top": {"ionisation_energy": 4.59, "electron_affinity": 1.09}, "bottom": {"ionisation_energy": 4.59, "electron_affinity": 1.09}, "gap": 3.5}}, "the_crystal's_edges": {"r²SCAN+rVV10": {"top": {"ionisation_energy": 5.19, "electron_affinity": 0.94}, "bottom": {"ionisation_energy": 5.19, "electron_affinity": 0.94}, "gap": 4.25}, "one-shot HSE06": {"top": {"ionisation_energy": 5.91, "electron_affinity": 0.41}, "bottom": {"ionisation_energy": 5.9, "electron_affinity": 0.41}, "gap": 5.5}}, "change_in_the_crystal's_ionisation_energy_from_the_bare_film_as_the_faces'_mean": {"r²SCAN+rVV10": -0.07, "one-shot HSE06": -0.06, "methods_agree_on_the_sign": "yes"}}, "r²SCAN+rVV10_structure": {"about": "Coordinations are Hoppe's effective ones, with their weighted bond lengths. An anion's charge is Bader's, with its hydrogens'. A face's anions are those down to 1.2 Å under its outer layer of cations.", "space_group_within_0.05_A": "P-1", "its_cut_leaves_two_like_faces": true, "the_crystal": {"coordination": 6.0, "bond_A": 2.45, "bader_charge_e": 2.08, "anions": ["4 O on 4 cations at 2.38 Å, -1.36 e", "2 O on 6 cations at 2.71 Å, -1.43 e"]}, "layers_of_cations_from_the_top": {"coordination": [5.2, 6.0, 5.9, 5.9, 6.0, 5.2], "bond_A": [2.447, 2.448, 2.448, 2.448, 2.448, 2.447], "bader_charge_e": [2.02, 2.08, 2.08, 2.08, 2.08, 2.02]}, "spacings_between_them_A": [2.931, 2.973, 2.962, 2.973, 2.931], "their_changes_from_the_crystal's_percent": [-1.3, 0.2, -0.2, 0.1, -1.3], "each_face's_anions_and_any_foreign_ones_inside": {"top": ["1 NH on 3 cations at 2.47 Å, -1.30 e", "2 NH on 5 cations at 2.74 Å, -1.37 e", "1 O on 3 cations at 2.32 Å, -1.36 e", "2 O on 4 cations at 2.35 Å, -1.35 e"], "bottom": ["1 NH on 3 cations at 2.47 Å, -1.30 e", "2 NH on 5 cations at 2.74 Å, -1.37 e", "1 O on 3 cations at 2.32 Å, -1.36 e", "2 O on 4 cations at 2.35 Å, -1.35 e"]}, "cell_A": [[7.855, 0.0, 0.0], [1.964, 6.965, 0.0], [0.0, 0.0, 33.2]], "fractional_positions": {"H": "0.9740 0.1111 0.7890; 0.5991 0.5947 0.7545; 0.0983 0.6117 0.7534; 0.1363 0.4468 0.2465; 0.6355 0.4639 0.2455; 0.2605 0.9469 0.2110", "N": "0.9785 0.0838 0.7585; 0.5926 0.6233 0.7238; 0.0948 0.6242 0.7222; 0.1397 0.4343 0.2777; 0.6420 0.4353 0.2762; 0.2561 0.9747 0.2414", "O": "0.4810 0.0741 0.7496; 0.7055 0.1971 0.6935; 0.1953 0.1963 0.6934; 0.7930 0.8235 0.6623; 0.2947 0.8230 0.6619; 0.4036 0.3848 0.6367; 0.9021 0.3891 0.6349; 0.0090 0.9611 0.6053; 0.5094 0.9618 0.6053; 0.6049 0.5741 0.5736; 0.1074 0.5736 0.5736; 0.7123 0.1490 0.5435; 0.2127 0.1479 0.5435; 0.8202 0.7175 0.5171; 0.3203 0.7169 0.5167; 0.9143 0.3414 0.4832; 0.4144 0.3408 0.4829; 0.0220 0.9104 0.4565; 0.5224 0.9092 0.4564; 0.1272 0.4847 0.4264; 0.6297 0.4842 0.4263; 0.7251 0.0966 0.3947; 0.2255 0.0974 0.3946; 0.3325 0.6693 0.3651; 0.8310 0.6736 0.3633; 0.9399 0.2355 0.3380; 0.4416 0.2350 0.3377; 0.0393 0.8621 0.3066; 0.5291 0.8614 0.3065; 0.7536 0.9844 0.2504", "La": "0.7694 0.9104 0.7315; 0.2751 0.9081 0.7312; 0.9096 0.3613 0.7143; 0.4109 0.3533 0.7127; 0.0842 0.6589 0.6433; 0.5856 0.6589 0.6430; 0.7192 0.1236 0.6251; 0.2183 0.1231 0.6251; 0.8958 0.4153 0.5529; 0.3960 0.4146 0.5523; 0.0301 0.8800 0.5366; 0.5290 0.8804 0.5366; 0.7056 0.1779 0.4634; 0.2046 0.1783 0.4633; 0.8386 0.6438 0.4477; 0.3388 0.6431 0.4470; 0.0163 0.9353 0.3749; 0.5153 0.9348 0.3748; 0.6490 0.3996 0.3569; 0.1503 0.3996 0.3566; 0.8236 0.7052 0.2873; 0.3250 0.6972 0.2857; 0.9595 0.1504 0.2688; 0.4652 0.1481 0.2685"}}, "run_times": ["a crystal's r²SCAN+rVV10 relaxation in VASP, with steps from PET-MAD (5 atoms): 461 s on 8 vCPUs (AMD EPYC).", "a search of the faces with the learned potential PET-MAD, 5 runs (30 to 66 atoms): 106 to 368 s each on 16 vCPUs (AMD EPYC, Intel Xeon).", "a film's r²SCAN+rVV10 relaxation in VASP, with steps from PET-MAD, 4 runs (30 to 66 atoms): 1,493 to 2,533 s each on 16 vCPUs (AMD EPYC, Intel Xeon).", "relaxations with the learned potential PET-MAD (66 atoms): 78 s on 8 vCPUs (AMD EPYC).", "a film's single points in VASP, in r²SCAN+rVV10, r²SCAN, PBEsol and the LDA, with Bader's charges by critic2, 2 runs (30 to 66 atoms): 619 to 2,402 s each on 16 vCPUs (AMD EPYC, Intel Xeon).", "a film's one-shot HSE06 single point in VASP, after one in r²SCAN+rVV10 (66 atoms): 2,372 s on 32 vCPUs (AMD EPYC).", "a crystal's single points in VASP, in r²SCAN+rVV10, r²SCAN, PBEsol and the LDA, with Bader's charges by critic2, 3 runs (5 to 10 atoms): 144 to 205 s each on 8 vCPUs (AMD EPYC, Intel Xeon).", "a crystal's one-shot HSE06 single point in VASP, after one in r²SCAN+rVV10, 3 runs (5 to 10 atoms): 117 to 277 s each on 8 vCPUs (AMD EPYC).", "a film's one-shot HSE06 single point in VASP, after one in r²SCAN+rVV10 (30 atoms): 943 s on 16 vCPUs (AMD EPYC).", "a film's HSE06 single point in VASP, after one in r²SCAN+rVV10 (30 atoms): 4,496 s on 32 vCPUs (AMD EPYC).", "a crystal's HSE06 single point in VASP, after one in r²SCAN+rVV10 (5 atoms): 1,237 s on 16 vCPUs (AMD EPYC).", "a molecule's r²SCAN+rVV10 relaxation in VASP, and its single points in the other functionals, 2 runs (3 to 4 atoms): 344 to 457 s each on 16 vCPUs (AMD EPYC, Intel Xeon)."]}